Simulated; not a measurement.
{"material": "amorphous SiO₂/largely crystalline HfO₂ with an oxide layer of 50% Ta and 50% Tl", "family": "dipole layers between amorphous silica and largely crystalline hafnia", "design": {"dopant": "Tl", "codopant": "Ta", "share": 50}, "added_cations_1e14_per_cm2": {"Ta": 3.63, "Tl": 3.63}, "method": "Learned potentials made this structure. NEP89 quenched the two films, and PET-MAD relaxed them, and then, with every mass set to 25 u, melted the middle of the stack at 5000 K, held it at 3200 K for 4.5 ps, cooled it to 1400 K in 9 ps and then to 100 K, and relaxed it. r²SCAN at 500 eV (PAW, Γ point, dipole correction) then relaxed it for up to 12 steps, towards 0.12 eV/Å. Atoms tagged 0 stayed where the potentials put them, and those tagged 2 moved as one body. The undoped stacks' and crystalline oxides' values were calculated beforehand in the DFT code, with the same PAW files. A threshold shift is the vacuum step of a blank, which is the same stack with a layer of HfO₂, less this stack's.", "check_against_measurements": "This method missed its check: for six elements, differences between mean shifts were 0.32 V off, where 0.25 was allowed and predicting no change gives 0.44. That supports a large change's direction, and not its size. The other quantities are unchecked. No measured shift was compared for Tl.", "limits": "There is no silicon channel, gate metal or fixed charge, and the layer was put at the interface by hand. The potentials have no explicit long-range electrostatics. PET-MAD's energies favour large dipoles more than r²SCAN's do, so it probably exaggerates differences between layers. The slab's free faces can set its gap. The melt's height is fixed by an assumed volume for each oxide, which the added thickness mostly repeats.", "note": "This is one small glass. Its step scatters from glass to glass by 0.6 to 1.2 V, depending on the layer, so only the mean of many is a prediction. A state's shares are as the DFT code divides it among the atoms, and another division would give other shares.", "zero_of_the_shifts": "The blank only adds HfO₂ to HfO₂, which should shift nothing, yet its vacuum step lies 0.26 ± 0.05 V from that of the stack with no layer, for an unknown cause. So the zero of these shifts is unsure by about that much, and those from the blank were mostly more negative than the measured ones.", "threshold_shift_of_all_cells_V": {"mean": -0.627, "standard_error": 0.073, "cells": 128, "mean_from_the_stack_with_no_layer": -0.362}, "r2SCAN": {"vacuum_step_hafnia_less_silica_eV": -1.676, "slab_gap_eV": 3.968, "highest_filled_state_shares": {"O": 0.76, "Si": 0.01, "Hf": 0.02, "Tl": 0.2, "Ta": 0.02}, "lowest_empty_state_shares": {"O": 0.35, "Si": 0.0, "Hf": 0.14, "Tl": 0.05, "Ta": 0.46}, "threshold_shift_V": 0.928, "largest_force_left_eV_per_angstrom": 0.108, "dopants": {"Ta": {"effective_coordination_number": 5.04, "oxygen_bond_angstrom": 1.943, "share_of_its_oxygens_on_Si": 0.05, "share_of_its_oxygens_on_Hf": 0.85}, "Tl": {"effective_coordination_number": 3.84, "oxygen_bond_angstrom": 2.734, "share_of_its_oxygens_on_Si": 0.38, "share_of_its_oxygens_on_Hf": 0.5}}, "Si_O_Si_bridges": 47, "oxygens_on_one_Si": 3, "O_O_bonds": 0}, "structure_from_the_learned_potentials": {"cell_angstrom": [10.5, 10.5, 29.0], "elements": "O Si Si O Si Si O O O O O O O O Si Si O Si O O Si O Si O O O O O O O O O Si Si Si Si O Si O O O O O O O O O Si Si Si O O Si O Si Si Si O O Si O Si O O O O O O O O Si O O O O Hf O Hf Hf O O Hf O O Hf O O O O O O O O O Hf O O O O Hf Hf O Hf Hf Hf O O Hf O Hf O O Hf Hf Hf O Hf O Hf Hf O Hf O O O O O O O O O O O O Hf O O Hf O O Hf Hf O O Tl Ta O O O O Tl Tl O O O O Ta Ta Tl O O O Ta O", "tags": "00111101010010011110101010000111100000111001111110000100010111100000100121211221211121122222111212121221122221222221121211111112212111122221121211111111111111111111", "positions_angstrom": [[3.792, 8.636, 7.479], [7.759, 6.128, 5.746], [9.879, 0.947, 9.182], [5.339, 9.484, 12.056], [10.44, 8.715, 8.689], [1.701, 9.85, 10.755], [2.529, 9.743, 5.55], [4.066, 5.278, 9.674], [0.84, 8.974, 7.353], [9.614, 7.33, 8.825], [9.82, 1.981, 7.881], [0.315, 0.647, 5.861], [0.918, 8.655, 9.958], [5.934, 2.507, 5.455], [5.158, 8.145, 8.22], [5.748, 0.5, 11.616], [8.018, 3.401, 11.676], [3.157, 1.19, 8.949], [4.565, 1.542, 12.032], [5.305, 6.587, 7.838], [0.071, 0.301, 13.35], [7.894, 6.068, 7.357], [4.857, 5.413, 11.08], [7.062, 10.428, 5.41], [6.511, 3.074, 9.499], [6.581, 5.103, 5.298], [7.075, 1.338, 7.608], [5.059, 8.904, 5.172], [7.426, 7.683, 5.337], [5.026, 8.329, 9.794], [2.828, 8.681, 11.541], [6.112, 0.546, 10.049], [7.445, 4.125, 10.324], [0.003, 4.905, 5.885], [1.467, 10.311, 6.634], [2.9, 5.617, 5.679], [6.392, 8.9, 7.477], [5.436, 4.038, 5.763], [4.333, 4.119, 11.886], [4.615, 6.832, 11.838], [8.747, 1.468, 10.226], [0.161, 3.307, 5.731], [8.515, 2.015, 5.559], [6.465, 5.319, 10.848], [0.945, 10.052, 12.227], [0.754, 0.73, 10.003], [3.104, 2.5, 10.009], [8.427, 1.82, 11.765], [6.092, 1.625, 8.838], [7.073, 1.446, 5.989], [10.377, 5.223, 7.484], [4.625, 1.343, 8.187], [3.629, 8.592, 5.843], [8.654, 4.881, 9.537], [6.535, 8.962, 5.838], [9.963, 1.967, 6.261], [4.356, 5.309, 8.102], [2.299, 2.815, 12.68], [9.2, 5.596, 5.164], [3.493, 2.726, 11.598], [3.081, 10.456, 10.001], [4.376, 8.378, 11.286], [9.389, 9.953, 8.716], [1.372, 5.433, 5.211], [4.016, 4.548, 5.092], [2.956, 5.472, 7.304], [5.168, 4.098, 7.378], [2.117, 0.875, 7.708], [9.684, 1.546, 12.726], [3.246, 7.139, 5.271], [9.157, 5.873, 8.336], [7.132, 0.986, 12.357], [4.32, 7.451, 23.908], [5.554, 1.422, 16.681], [0.823, 10.266, 23.863], [5.837, 10.343, 19.918], [4.566, 3.784, 20.182], [0.822, 3.646, 22.373], [4.323, 8.897, 22.386], [2.46, 9.309, 18.075], [6.074, 5.061, 21.892], [2.477, 5.421, 19.831], [7.994, 6.527, 19.703], [5.176, 4.336, 17.738], [4.322, 3.645, 22.376], [0.598, 2.552, 16.522], [4.255, 9.148, 20.278], [6.074, 10.31, 21.902], [0.822, 5.011, 23.848], [7.82, 10.265, 23.863], [7.824, 5.012, 23.848], [2.572, 5.059, 21.892], [6.276, 9.557, 18.109], [8.584, 7.058, 16.801], [2.593, 10.442, 19.732], [7.82, 2.207, 23.904], [10.258, 3.905, 14.57], [7.82, 7.452, 23.907], [2.631, 4.094, 18.3], [6.071, 6.307, 23.478], [6.807, 6.285, 15.985], [4.32, 2.205, 23.906], [0.822, 8.899, 22.389], [9.729, 10.255, 19.808], [4.615, 2.433, 18.566], [2.573, 2.531, 22.091], [9.572, 7.784, 22.097], [7.822, 8.898, 22.387], [9.571, 10.311, 21.907], [5.94, 5.349, 19.634], [6.071, 7.784, 22.095], [2.571, 10.312, 21.904], [9.571, 6.306, 23.478], [9.57, 1.064, 23.488], [2.572, 6.307, 23.478], [2.805, 1.54, 18.162], [9.401, 5.083, 19.785], [0.822, 2.207, 23.903], [7.758, 8.084, 18.377], [6.071, 1.06, 23.485], [9.711, 8.725, 18.506], [1.063, 7.948, 17.998], [4.224, 6.322, 19.806], [7.765, 4.021, 20.21], [9.714, 4.09, 17.979], [2.901, 3.932, 15.517], [6.252, 6.698, 17.908], [9.571, 2.532, 22.093], [4.326, 10.263, 23.86], [6.432, 1.553, 18.961], [4.323, 5.011, 23.849], [0.762, 6.395, 19.382], [0.797, 3.9, 20.202], [8.812, 0.904, 18.46], [1.455, 2.871, 14.516], [9.573, 5.059, 21.891], [6.07, 2.532, 22.092], [7.821, 3.646, 22.374], [2.572, 7.785, 22.096], [8.038, 9.67, 16.41], [1.119, 2.686, 18.447], [2.572, 1.062, 23.486], [7.788, 9.329, 20.231], [0.822, 7.452, 23.907], [4.086, 9.655, 16.167], [9.302, 3.503, 16.158], [4.251, 1.131, 20.103], [0.409, 8.219, 16.141], [9.799, 7.121, 13.908], [9.54, 9.801, 14.074], [8.111, 7.566, 12.097], [5.835, 2.826, 14.564], [0.779, 1.121, 19.674], [1.093, 0.953, 14.414], [2.548, 6.514, 17.307], [7.314, 7.629, 14.66], [3.668, 5.145, 16.715], [9.196, 8.258, 15.215], [1.747, 7.328, 13.731], [0.959, 9.132, 20.273], [4.824, 5.998, 15.526], [8.259, 1.97, 16.017], [7.333, 0.71, 17.242], [7.785, 4.584, 15.765]]}, "structure_after_r2SCAN": {"cell_angstrom": [10.5, 10.5, 29.0], "elements": "O Si Si O Si Si O O O O O O O O Si Si O Si O O Si O Si O O O O O O O O O Si Si Si Si O Si O O O O O O O O O Si Si Si O O Si O Si Si Si O O Si O Si O O O O O O O O Si O O O O Hf O Hf Hf O O Hf O O Hf O O O O O O O O O Hf O O O O Hf Hf O Hf Hf Hf O O Hf O Hf O O Hf Hf Hf O Hf O Hf Hf O Hf O O O O O O O O O O O O Hf O O Hf O O Hf Hf O O Tl Ta O O O O Tl Tl O O O O Ta Ta Tl O O O Ta O", "tags": "00111101010010011110101010000111100000111001111110000100010111100000100121211221211121122222111212121221122221222221121211111112212111122221121211111111111111111111", "positions_angstrom": [[3.792, 8.636, 7.479], [7.759, 6.128, 5.746], [9.889, 0.945, 9.173], [5.367, 9.49, 12.05], [10.445, 8.713, 8.69], [1.727, 9.855, 10.726], [2.529, 9.743, 5.55], [4.06, 5.294, 9.672], [0.84, 8.974, 7.353], [9.617, 7.329, 8.826], [9.82, 1.981, 7.881], [0.315, 0.647, 5.861], [0.921, 8.652, 9.962], [5.934, 2.507, 5.455], [5.158, 8.145, 8.22], [5.789, 0.496, 11.593], [8.01, 3.412, 11.669], [3.161, 1.195, 8.934], [4.606, 1.546, 11.984], [5.305, 6.587, 7.838], [0.157, 0.395, 13.286], [7.894, 6.068, 7.357], [4.88, 5.429, 11.06], [7.062, 10.428, 5.41], [6.503, 3.073, 9.505], [6.581, 5.103, 5.298], [7.075, 1.338, 7.608], [5.059, 8.904, 5.172], [7.426, 7.683, 5.337], [5.053, 8.335, 9.792], [2.855, 8.677, 11.512], [6.147, 0.527, 10.026], [7.448, 4.132, 10.311], [0.003, 4.905, 5.885], [1.467, 10.311, 6.634], [2.9, 5.617, 5.679], [6.392, 8.9, 7.477], [5.436, 4.038, 5.763], [4.392, 4.115, 11.853], [4.639, 6.837, 11.831], [8.761, 1.48, 10.209], [0.161, 3.307, 5.731], [8.515, 2.015, 5.559], [6.483, 5.348, 10.805], [1.028, 10.11, 12.197], [0.768, 0.722, 9.972], [3.129, 2.517, 9.962], [8.457, 1.842, 11.742], [6.093, 1.623, 8.834], [7.073, 1.446, 5.989], [10.377, 5.223, 7.484], [4.625, 1.343, 8.187], [3.629, 8.592, 5.843], [8.668, 4.866, 9.526], [6.535, 8.962, 5.838], [9.963, 1.967, 6.261], [4.356, 5.309, 8.102], [2.326, 2.837, 12.57], [9.2, 5.596, 5.164], [3.546, 2.734, 11.536], [3.1, 10.461, 9.981], [4.405, 8.382, 11.28], [9.389, 9.949, 8.72], [1.372, 5.433, 5.211], [4.016, 4.548, 5.092], [2.956, 5.472, 7.304], [5.168, 4.098, 7.378], [2.117, 0.875, 7.708], [9.754, 1.631, 12.664], [3.246, 7.139, 5.271], [9.157, 5.873, 8.336], [7.18, 0.975, 12.334], [4.474, 7.605, 23.658], [5.669, 1.59, 16.469], [0.977, 10.419, 23.613], [5.974, 10.504, 19.678], [4.715, 3.936, 19.935], [0.976, 3.799, 22.123], [4.477, 9.051, 22.136], [2.572, 9.442, 17.816], [6.228, 5.214, 21.641], [2.644, 5.545, 19.58], [8.117, 6.68, 19.426], [5.325, 4.487, 17.49], [4.476, 3.798, 22.125], [0.655, 2.668, 16.351], [4.398, 9.304, 20.032], [6.228, 10.464, 21.651], [0.976, 5.165, 23.598], [7.974, 10.419, 23.612], [7.978, 5.166, 23.598], [2.726, 5.213, 21.642], [6.355, 9.714, 17.869], [8.68, 7.142, 16.565], [2.734, 10.57, 19.473], [7.974, 2.361, 23.654], [10.381, 4.068, 14.404], [7.974, 7.606, 23.656], [2.797, 4.2, 18.065], [6.225, 6.461, 23.228], [6.885, 6.397, 15.75], [4.474, 2.359, 23.656], [0.976, 9.053, 22.138], [9.871, 10.372, 19.554], [4.744, 2.569, 18.305], [2.727, 2.684, 21.841], [9.726, 7.938, 21.846], [7.976, 9.052, 22.137], [9.725, 10.465, 21.656], [6.085, 5.508, 19.386], [6.225, 7.938, 21.845], [2.725, 10.465, 21.654], [9.725, 6.46, 23.228], [9.724, 1.218, 23.237], [2.726, 6.461, 23.228], [2.928, 1.665, 17.913], [9.534, 5.267, 19.544], [0.976, 2.361, 23.652], [7.864, 8.261, 18.086], [6.225, 1.214, 23.235], [9.855, 8.842, 18.254], [1.2, 8.059, 17.753], [4.379, 6.466, 19.597], [7.925, 4.174, 19.972], [9.814, 4.296, 17.738], [3.03, 3.988, 15.337], [6.341, 6.876, 17.656], [9.725, 2.686, 21.842], [4.48, 10.417, 23.61], [6.584, 1.705, 18.72], [4.477, 5.165, 23.598], [0.922, 6.53, 19.156], [0.952, 4.041, 19.956], [8.943, 1.028, 18.217], [1.532, 2.964, 14.4], [9.727, 5.213, 21.64], [6.224, 2.686, 21.842], [7.975, 3.8, 22.123], [2.726, 7.939, 21.846], [8.162, 9.735, 16.278], [1.26, 2.814, 18.237], [2.726, 1.216, 23.236], [7.928, 9.474, 19.971], [0.976, 7.605, 23.657], [4.14, 9.872, 15.888], [9.389, 3.658, 15.96], [4.386, 1.283, 19.841], [0.537, 8.198, 15.886], [9.866, 7.242, 13.609], [9.587, 9.92, 13.977], [8.136, 7.744, 11.855], [5.984, 2.984, 14.331], [0.913, 1.247, 19.438], [1.176, 1.038, 14.352], [2.714, 6.626, 17.118], [7.411, 7.734, 14.435], [3.807, 5.258, 16.475], [9.304, 8.304, 14.99], [1.794, 7.108, 13.529], [1.106, 9.268, 20.027], [4.93, 6.077, 15.238], [8.368, 2.095, 15.786], [7.46, 0.847, 17.017], [7.862, 4.7, 15.518]]}, "run_times": ["melt and quench of 2 cells with the learned potential PET-MAD, 64 runs (164 atoms): 2,117 to 5,622 s each on 4 vCPUs (AMD EPYC, Intel Xeon).", "r²SCAN relaxation, 128 runs (164 atoms): 115 to 777 s each on 16 vCPUs (AMD EPYC, Intel Xeon).", "HSE06 single point, 4 runs (164 atoms): 643 to 810 s each on 16 vCPUs (AMD EPYC)."]}